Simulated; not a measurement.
{"material": "amorphous Y₀.₈Si₀.₂O₁.₆ on 4H-SiC", "family": "amorphous insulators on GaN and silicon carbide", "design": {"channel": "4H-SiC", "host": "Y", "guest": "Si", "share": 0.2, "nitrogen": 0}, "what": "one periodic stack of amorphous Y₀.₈Si₀.₂O₁.₆ and 4H-SiC(0001), with two interfaces", "formula": "Y28C120H24O68Si127", "method": "Quenched from the melt with the learned potential PET-MAD, and partly relaxed in r²SCAN with the channel's inner planes held. The barriers use this stack's line-up, HSE06 edges for the channel, and dielectric-dependent PBE0 edges for the vibrating glass. The channel is two mirrored halves, whose backs are capped with hydrogen and face each other across a gap.", "check_against_measurements": {"summary": "Barriers for holes were compared with 18 photoemission values from three groups, mostly of simple oxides on GaN. A change of insulator within one group's values was 0.63 eV off, against 1.03 eV for predicting no change, but among the metal oxides alone it was hardly better than predicting no change. Barriers for electrons failed the same check (1.6 eV off, no better than no change), and oxynitrides, the interface's own dipole and the other properties are unchecked.", "properties": {"barrier for holes": {"bar": "missed, with an error in a change of 0.63 eV, where 0.5 was allowed and predicting no change gives 1.03", "least_change_taken_as_resolved": "0.65 eV"}}, "failed": {"barrier for electrons": "an error in a change of 1.63 eV, against a bar of 0.50 and 1.60 for predicting no change"}}, "known_limit": "Against 12 measured cases on GaN and SiC, ten of this method's conduction edges were within about 0.8 eV, as often high as low. MgO's was about 3 eV too low, and that of an oxide of Al and Ti 1.5 eV too high. So a change in the barrier for electrons between insulators was no better than predicting none.", "caveats": ["By our own rule, a cell is partly crystallised if its cations' strongest Bragg peak is over half a perfect crystal's. Glassy ones have 0.15 to 0.4 of it, and some lie between.", "The hybrid's gaps of these glasses can miss those of real films by about 2 eV either way. Silica's is 9.9 eV against a measured 8.9 (Afanas'ev and Stesmans, 2000), and MgO's barriers on GaN are 2.3 eV for holes and 0.1 for electrons, against a measured 1.2 and 2.8 (Supardan and colleagues, 2019)."], "quench_ps": 13.8, "partly_crystallised": false, "strongest_bragg_peak_of_the_cations": 0.416, "barriers_ev": {"electrons": 0.405, "holes": 2.727}, "r2scan_gap_at_one_k_point_ev": 2.329, "largest_force_left_ev_angstrom": 0.289, "structure_from_learned_potential": {"lattice_angstrom": [[9.228, 5.328, 0.0], [-9.228, 5.328, 0.0], [0.0, 0.0, 44.569]], "sites_fractional": [["Si", 0.9997, 0.4959, 0.6169], ["Si", 0.1674, 0.84, 0.6172], ["Si", 0.9983, 0.0087, 0.6155], ["Si", 0.1707, 0.3382, 0.613], ["Si", 0.3336, 0.6688, 0.6174], ["Si", 0.3346, 0.1724, 0.6152], ["Si", 0.5016, 0.5029, 0.6139], ["Si", 0.6696, 0.8318, 0.6153], ["Si", 0.4993, 0.0093, 0.6166], ["Si", 0.6709, 0.3413, 0.6148], ["Si", 0.8433, 0.6707, 0.6154], ["Si", 0.8201, 0.1586, 0.6139], ["C", 0.1665, 0.6691, 0.6033], ["C", 0.3324, 0.0035, 0.6017], ["C", 0.1682, 0.1702, 0.6005], ["C", 0.3359, 0.5066, 0.6004], ["C", 0.501, 0.8375, 0.6034], ["C", 0.5007, 0.3363, 0.6006], ["C", 0.6714, 0.6674, 0.601], ["C", 0.8303, 0.9983, 0.6001], ["C", 0.6625, 0.1704, 0.6002], ["C", 0.8395, 0.5036, 0.6008], ["C", 0.0037, 0.8416, 0.6017], ["C", 0.9966, 0.3293, 0.6015], ["Si", 0.1665, 0.6672, 0.5596], ["Si", 0.333, 0.0004, 0.559], ["Si", 0.1669, 0.1668, 0.5583], ["Si", 0.3339, 0.5018, 0.5582], ["Si", 0.4999, 0.8341, 0.5595], ["Si", 0.5, 0.3335, 0.5584], ["Si", 0.6679, 0.6669, 0.5586], ["Si", 0.8328, 0.9992, 0.5582], ["Si", 0.6655, 0.1671, 0.5583], ["Si", 0.8348, 0.5006, 0.5587], ["Si", 0.0009, 0.8349, 0.559], ["Si", 0.9989, 0.3326, 0.5587], ["C", 0.1667, 0.5, 0.5444], ["C", 0.3333, 0.8333, 0.5444], ["C", 0.1667, 1.0, 0.5444], ["C", 0.3333, 0.3333, 0.5444], ["C", 0.5, 0.6667, 0.5444], ["C", 0.5, 0.1667, 0.5444], ["C", 0.6667, 0.5, 0.5444], ["C", 0.8333, 0.8333, 0.5444], ["C", 0.6667, 1.0, 0.5444], ["C", 0.8333, 0.3333, 0.5444], ["C", 0.0, 0.6667, 0.5444], ["C", 0.0, 0.1667, 0.5444], ["Si", 0.1667, 0.5, 0.5019], ["Si", 0.3333, 0.8333, 0.5019], ["Si", 0.1667, 1.0, 0.5019], ["Si", 0.3333, 0.3333, 0.5019], ["Si", 0.5, 0.6667, 0.5019], ["Si", 0.5, 0.1667, 0.5019], ["Si", 0.6667, 0.5, 0.5019], ["Si", 0.8333, 0.8333, 0.5019], ["Si", 0.6667, 1.0, 0.5019], ["Si", 0.8333, 0.3333, 0.5019], ["Si", 0.0, 0.6667, 0.5019], ["Si", 0.0, 0.1667, 0.5019], ["C", 0.1667, 0.6667, 0.4877], ["C", 0.3333, 0.0, 0.4877], ["C", 0.1667, 0.1667, 0.4877], ["C", 0.3333, 0.5, 0.4877], ["C", 0.5, 0.8333, 0.4877], ["C", 0.5, 0.3333, 0.4877], ["C", 0.6667, 0.6667, 0.4877], ["C", 0.8333, 0.0, 0.4877], ["C", 0.6667, 0.1667, 0.4877], ["C", 0.8333, 0.5, 0.4877], ["C", 0.0, 0.8333, 0.4877], ["C", 0.0, 0.3333, 0.4877], ["Si", 0.1667, 0.6667, 0.4454], ["Si", 0.3333, 0.0, 0.4454], ["Si", 0.1667, 0.1667, 0.4454], ["Si", 0.3333, 0.5, 0.4454], ["Si", 0.5, 0.8333, 0.4454], ["Si", 0.5, 0.3333, 0.4454], ["Si", 0.6667, 0.6667, 0.4454], ["Si", 0.8333, 0.0, 0.4454], ["Si", 0.6667, 0.1667, 0.4454], ["Si", 0.8333, 0.5, 0.4454], ["Si", 0.0, 0.8333, 0.4454], ["Si", 0.0, 0.3333, 0.4454], ["C", 1.0, 0.5, 0.4314], ["C", 0.1667, 0.8333, 0.4314], ["C", 0.0, 0.0, 0.4314], ["C", 0.1667, 0.3333, 0.4314], ["C", 0.3333, 0.6667, 0.4314], ["C", 0.3333, 0.1667, 0.4314], ["C", 0.5, 0.5, 0.4314], ["C", 0.6667, 0.8333, 0.4314], ["C", 0.5, 1.0, 0.4314], ["C", 0.6667, 0.3333, 0.4314], ["C", 0.8333, 0.6667, 0.4314], ["C", 0.8333, 0.1667, 0.4314], ["Si", 1.0, 0.5, 0.3889], ["Si", 0.1667, 0.8333, 0.3889], ["Si", 0.0, 0.0, 0.3889], ["Si", 0.1667, 0.3333, 0.3889], ["Si", 0.3333, 0.6667, 0.3889], ["Si", 0.3333, 0.1667, 0.3889], ["Si", 0.5, 0.5, 0.3889], ["Si", 0.6667, 0.8333, 0.3889], ["Si", 0.5, 1.0, 0.3889], ["Si", 0.6667, 0.3333, 0.3889], ["Si", 0.8333, 0.6667, 0.3889], ["Si", 0.8333, 0.1667, 0.3889], ["C", 0.1667, 0.6667, 0.3747], ["C", 0.3333, 0.0, 0.3747], ["C", 0.1667, 0.1667, 0.3747], ["C", 0.3333, 0.5, 0.3747], ["C", 0.5, 0.8333, 0.3747], ["C", 0.5, 0.3333, 0.3747], ["C", 0.6667, 0.6667, 0.3747], ["C", 0.8333, 0.0, 0.3747], ["C", 0.6667, 0.1667, 0.3747], ["C", 0.8333, 0.5, 0.3747], ["C", 0.0, 0.8333, 0.3747], ["C", 0.0, 0.3333, 0.3747], ["H", 0.1667, 0.6667, 0.3507], ["H", 0.3333, 0.0, 0.3507], ["H", 0.1667, 0.1667, 0.3507], ["H", 0.3333, 0.5, 0.3507], ["H", 0.5, 0.8333, 0.3507], ["H", 0.5, 0.3333, 0.3507], ["H", 0.6667, 0.6667, 0.3507], ["H", 0.8333, 0.0, 0.3507], ["H", 0.6667, 0.1667, 0.3507], ["H", 0.8333, 0.5, 0.3507], ["H", 0.0, 0.8333, 0.3507], ["H", 0.0, 0.3333, 0.3507], ["Si", 0.9962, 0.5008, 0.9984], ["Si", 0.1665, 0.8358, 0.9989], ["Si", 0.999, 0.0009, 0.0035], ["Si", 0.165, 0.3326, 0.998], ["Si", 0.3316, 0.6675, 0.998], ["Si", 0.3291, 0.167, 0.0013], ["Si", 0.4999, 0.5017, 0.0003], ["Si", 0.6677, 0.8368, 0.0022], ["Si", 0.5026, 0.006, 0.999], ["Si", 0.6665, 0.3346, 0.0007], ["Si", 0.8297, 0.6693, 0.9998], ["Si", 0.833, 0.1683, 0.0038], ["C", 0.165, 0.6671, 0.0129], ["C", 0.3337, 0.0011, 0.0139], ["C", 0.164, 0.1687, 0.0151], ["C", 0.3309, 0.5004, 0.0129], ["C", 0.4988, 0.8352, 0.013], ["C", 0.4989, 0.3341, 0.0144], ["C", 0.6649, 0.6694, 0.0148], ["C", 0.8325, 0.001, 0.0165], ["C", 0.6668, 0.1687, 0.0151], ["C", 0.8326, 0.5029, 0.0138], ["C", 0.9996, 0.834, 0.0143], ["C", 0.0008, 0.3364, 0.0137], ["Si", 0.1663, 0.6666, 0.0557], ["Si", 0.3334, 0.9998, 0.0562], ["Si", 0.1665, 0.1676, 0.057], ["Si", 0.3324, 0.5, 0.0558], ["Si", 0.4991, 0.8332, 0.0561], ["Si", 0.4999, 0.3335, 0.0565], ["Si", 0.6662, 0.6669, 0.0568], ["Si", 0.833, 0.9999, 0.058], ["Si", 0.6661, 0.1669, 0.0571], ["Si", 0.8336, 0.5007, 0.0562], ["Si", 0.0003, 0.833, 0.0566], ["Si", 0.001, 0.3348, 0.0564], ["C", 0.1667, 0.5, 0.0705], ["C", 0.3333, 0.8333, 0.0705], ["C", 0.1667, 1.0, 0.0705], ["C", 0.3333, 0.3333, 0.0705], ["C", 0.5, 0.6667, 0.0705], ["C", 0.5, 0.1667, 0.0705], ["C", 0.6667, 0.5, 0.0705], ["C", 0.8333, 0.8333, 0.0705], ["C", 0.6667, 1.0, 0.0705], ["C", 0.8333, 0.3333, 0.0705], ["C", 0.0, 0.6667, 0.0705], ["C", 0.0, 0.1667, 0.0705], ["Si", 0.1667, 0.5, 0.113], ["Si", 0.3333, 0.8333, 0.113], ["Si", 0.1667, 1.0, 0.113], ["Si", 0.3333, 0.3333, 0.113], ["Si", 0.5, 0.6667, 0.113], ["Si", 0.5, 0.1667, 0.113], ["Si", 0.6667, 0.5, 0.113], ["Si", 0.8333, 0.8333, 0.113], ["Si", 0.6667, 1.0, 0.113], ["Si", 0.8333, 0.3333, 0.113], ["Si", 0.0, 0.6667, 0.113], ["Si", 0.0, 0.1667, 0.113], ["C", 0.1667, 0.6667, 0.1271], ["C", 0.3333, 0.0, 0.1271], ["C", 0.1667, 0.1667, 0.1271], ["C", 0.3333, 0.5, 0.1271], ["C", 0.5, 0.8333, 0.1271], ["C", 0.5, 0.3333, 0.1271], ["C", 0.6667, 0.6667, 0.1271], ["C", 0.8333, 0.0, 0.1271], ["C", 0.6667, 0.1667, 0.1271], ["C", 0.8333, 0.5, 0.1271], ["C", 0.0, 0.8333, 0.1271], ["C", 0.0, 0.3333, 0.1271], ["Si", 0.1667, 0.6667, 0.1695], ["Si", 0.3333, 0.0, 0.1695], ["Si", 0.1667, 0.1667, 0.1695], ["Si", 0.3333, 0.5, 0.1695], ["Si", 0.5, 0.8333, 0.1695], ["Si", 0.5, 0.3333, 0.1695], ["Si", 0.6667, 0.6667, 0.1695], ["Si", 0.8333, 0.0, 0.1695], ["Si", 0.6667, 0.1667, 0.1695], ["Si", 0.8333, 0.5, 0.1695], ["Si", 0.0, 0.8333, 0.1695], ["Si", 0.0, 0.3333, 0.1695], ["C", 1.0, 0.5, 0.1835], ["C", 0.1667, 0.8333, 0.1835], ["C", 0.0, 0.0, 0.1835], ["C", 0.1667, 0.3333, 0.1835], ["C", 0.3333, 0.6667, 0.1835], ["C", 0.3333, 0.1667, 0.1835], ["C", 0.5, 0.5, 0.1835], ["C", 0.6667, 0.8333, 0.1835], ["C", 0.5, 1.0, 0.1835], ["C", 0.6667, 0.3333, 0.1835], ["C", 0.8333, 0.6667, 0.1835], ["C", 0.8333, 0.1667, 0.1835], ["Si", 1.0, 0.5, 0.226], ["Si", 0.1667, 0.8333, 0.226], ["Si", 0.0, 0.0, 0.226], ["Si", 0.1667, 0.3333, 0.226], ["Si", 0.3333, 0.6667, 0.226], ["Si", 0.3333, 0.1667, 0.226], ["Si", 0.5, 0.5, 0.226], ["Si", 0.6667, 0.8333, 0.226], ["Si", 0.5, 1.0, 0.226], ["Si", 0.6667, 0.3333, 0.226], ["Si", 0.8333, 0.6667, 0.226], ["Si", 0.8333, 0.1667, 0.226], ["C", 0.1667, 0.6667, 0.2401], ["C", 0.3333, 0.0, 0.2401], ["C", 0.1667, 0.1667, 0.2401], ["C", 0.3333, 0.5, 0.2401], ["C", 0.5, 0.8333, 0.2401], ["C", 0.5, 0.3333, 0.2401], ["C", 0.6667, 0.6667, 0.2401], ["C", 0.8333, 0.0, 0.2401], ["C", 0.6667, 0.1667, 0.2401], ["C", 0.8333, 0.5, 0.2401], ["C", 0.0, 0.8333, 0.2401], ["C", 0.0, 0.3333, 0.2401], ["H", 0.1667, 0.6667, 0.2641], ["H", 0.3333, 0.0, 0.2641], ["H", 0.1667, 0.1667, 0.2641], ["H", 0.3333, 0.5, 0.2641], ["H", 0.5, 0.8333, 0.2641], ["H", 0.5, 0.3333, 0.2641], ["H", 0.6667, 0.6667, 0.2641], ["H", 0.8333, 0.0, 0.2641], ["H", 0.6667, 0.1667, 0.2641], ["H", 0.8333, 0.5, 0.2641], ["H", 0.0, 0.8333, 0.2641], ["H", 0.0, 0.3333, 0.2641], ["O", 0.0202, 0.4738, 0.8014], ["O", 0.6938, 0.3333, 0.8397], ["Y", 0.2142, 0.953, 0.8731], ["Y", 0.5255, 0.2338, 0.6834], ["O", 0.4366, 0.4164, 0.7778], ["Y", 0.5073, 0.2789, 0.8026], ["O", 0.1574, 0.3245, 0.9612], ["O", 0.6624, 0.0813, 0.8749], ["O", 0.7136, 0.6049, 0.8302], ["O", 0.3373, 0.1068, 0.909], ["O", 0.5715, 0.1155, 0.7219], ["Y", 0.1521, 0.031, 0.682], ["O", 0.5542, 0.4363, 0.706], ["O", 0.7911, 0.1322, 0.6497], ["Y", 0.8008, 0.933, 0.7541], ["O", 0.8306, 0.1469, 0.9665], ["O", 0.6695, 0.8161, 0.6524], ["O", 0.725, 0.9883, 0.7126], ["O", 0.8616, 0.6759, 0.6518], ["O", 0.3425, 0.8226, 0.7732], ["Y", 0.6899, 0.6479, 0.6783], ["Si", 0.8404, 0.0108, 0.9515], ["O", 0.4791, 0.4744, 0.9045], ["Y", 0.532, 0.8702, 0.6793], ["Y", 0.3508, 0.8609, 0.9312], ["O", 0.315, 0.0999, 0.7794], ["O", 0.1468, 0.817, 0.8308], ["O", 0.7735, 0.6531, 0.9019], ["Si", 0.2434, 0.275, 0.8504], ["O", 0.0527, 0.9083, 0.9054], ["Y", 0.9685, 0.7, 0.9278], ["O", 0.3117, 0.1688, 0.9654], ["O", 0.4999, 0.5064, 0.6507], ["O", 0.5136, 0.0164, 0.9626], ["O", 0.6763, 0.3549, 0.6508], ["Y", 0.2268, 0.2289, 0.7501], ["Y", 0.3642, 0.6656, 0.7448], ["O", 0.3294, 0.1461, 0.7159], ["O", 0.8714, 0.0469, 0.9169], ["O", 0.1692, 0.3959, 0.7714], ["Y", 0.3356, 0.4546, 0.685], ["O", 0.697, 0.8632, 0.9642], ["Y", 0.868, 0.5563, 0.8085], ["Si", 0.1556, 0.4455, 0.8053], ["O", 0.3351, 0.1772, 0.6526], ["O", 0.1393, 0.3275, 0.8321], ["Y", 0.1387, 0.6635, 0.6841], ["O", 0.5476, 0.8138, 0.8461], ["Y", 0.15, 0.1128, 0.928], ["Y", 0.6377, 0.4738, 0.8729], ["Y", 0.9375, 0.1817, 0.8719], ["O", 0.952, 0.3373, 0.9027], ["Y", 0.9798, 0.2526, 0.6739], ["Y", 0.4891, 0.3164, 0.9349], ["Y", 0.9838, 0.4049, 0.7473], ["O", 0.9618, 0.7454, 0.7751], ["Y", 0.5304, 0.6249, 0.8163], ["O", 0.0209, 0.0515, 0.7701], ["Si", 0.7305, 0.1349, 0.7257], ["O", 0.1779, 0.509, 0.7153], ["O", 0.3043, 0.5938, 0.814], ["O", 0.3336, 0.6675, 0.6555], ["O", 0.7064, 0.4259, 0.7765], ["O", 0.183, 0.3495, 0.6495], ["O", 0.1556, 0.6814, 0.9116], ["O", 0.1739, 0.2543, 0.8843], ["O", 0.8209, 0.6784, 0.9639], ["O", 0.8479, 0.2834, 0.7094], ["Si", 0.9668, 0.7376, 0.738], ["O", 0.666, 0.3249, 0.9644], ["O", 0.8213, 0.7437, 0.7271], ["O", 0.1652, 0.8399, 0.9624], ["O", 0.4143, 0.3766, 0.8421], ["O", 0.0074, 0.4807, 0.6539], ["O", 0.3301, 0.6713, 0.9609], ["O", 0.9684, 0.5923, 0.7284], ["O", 0.5077, 0.6598, 0.7106], ["O", 0.109, 0.8714, 0.7229], ["O", 0.5471, 0.8358, 0.9082], ["O", 0.4946, 0.0216, 0.6537], ["Y", 0.1447, 0.4875, 0.9296], ["Y", 0.3483, 0.9772, 0.7398], ["O", 0.384, 0.8914, 0.8747], ["O", 0.8272, 0.1804, 0.8312], ["O", 0.5243, 0.0758, 0.8225], ["Y", 0.6192, 0.5401, 0.7481], ["Si", 0.5409, 0.8996, 0.8757], ["Si", 0.678, 0.1706, 0.8401], ["O", 0.9976, 0.0348, 0.652], ["O", 0.6523, 0.3296, 0.9043], ["O", 0.5107, 0.5061, 0.9641], ["O", 0.3466, 0.809, 0.7112], ["Y", 0.1105, 0.9569, 0.7997], ["O", 0.1678, 0.8492, 0.6547], ["O", 0.9802, 0.0053, 0.9659], ["O", 0.7975, 0.149, 0.7591], ["Y", 0.3549, 0.8285, 0.8204], ["Y", 0.6155, 0.6734, 0.9278], ["Y", 0.7516, 0.2394, 0.928], ["O", 0.1313, 0.2255, 0.7066], ["O", 0.987, 0.4915, 0.9614], ["O", 0.6089, 0.7361, 0.7737], ["O", 0.191, 0.1077, 0.8401]]}, "structure_after_r2scan": {"lattice_angstrom": [[9.228, 5.328, 0.0], [-9.228, 5.328, 0.0], [0.0, 0.0, 44.569]], "sites_fractional": [["Si", 1.0, 0.4914, 0.6153], ["Si", 0.1685, 0.8336, 0.616], ["Si", 0.0009, 0.0033, 0.6152], ["Si", 0.1733, 0.3354, 0.614], ["Si", 0.3325, 0.6667, 0.6158], ["Si", 0.3373, 0.169, 0.6154], ["Si", 0.5028, 0.5011, 0.6138], ["Si", 0.6706, 0.8285, 0.6153], ["Si", 0.503, 0.0041, 0.615], ["Si", 0.6713, 0.3369, 0.6139], ["Si", 0.8448, 0.6674, 0.6139], ["Si", 0.8288, 0.1605, 0.6146], ["C", 0.1658, 0.665, 0.6018], ["C", 0.3349, 0.0006, 0.6017], ["C", 0.1706, 0.1676, 0.6009], ["C", 0.3368, 0.5036, 0.6006], ["C", 0.5029, 0.834, 0.6024], ["C", 0.5013, 0.3338, 0.6005], ["C", 0.6727, 0.6649, 0.6008], ["C", 0.8326, 0.9965, 0.6006], ["C", 0.667, 0.1675, 0.6001], ["C", 0.8392, 0.4996, 0.6001], ["C", 0.0055, 0.8378, 0.6009], ["C", 0.0013, 0.3278, 0.6009], ["Si", 0.166, 0.6663, 0.559], ["Si", 0.3333, 0.0002, 0.5588], ["Si", 0.1674, 0.1667, 0.5586], ["Si", 0.3338, 0.5009, 0.5584], ["Si", 0.5005, 0.8336, 0.5591], ["Si", 0.4997, 0.333, 0.5584], ["Si", 0.6679, 0.6664, 0.5584], ["Si", 0.8329, 0.999, 0.5585], ["Si", 0.6665, 0.1666, 0.5583], ["Si", 0.8347, 0.4999, 0.5582], ["Si", 0.0011, 0.8344, 0.5586], ["Si", 0.0, 0.3321, 0.5586], ["C", 0.1667, 0.5, 0.5444], ["C", 0.3333, 0.8333, 0.5444], ["C", 0.1667, 1.0, 0.5444], ["C", 0.3333, 0.3333, 0.5444], ["C", 0.5, 0.6667, 0.5444], ["C", 0.5, 0.1667, 0.5444], ["C", 0.6667, 0.5, 0.5444], ["C", 0.8333, 0.8333, 0.5444], ["C", 0.6667, 1.0, 0.5444], ["C", 0.8333, 0.3333, 0.5444], ["C", 0.0, 0.6667, 0.5444], ["C", 0.0, 0.1667, 0.5444], ["Si", 0.1667, 0.5, 0.5019], ["Si", 0.3333, 0.8333, 0.5019], ["Si", 0.1667, 1.0, 0.5019], ["Si", 0.3333, 0.3333, 0.5019], ["Si", 0.5, 0.6667, 0.5019], ["Si", 0.5, 0.1667, 0.5019], ["Si", 0.6667, 0.5, 0.5019], ["Si", 0.8333, 0.8333, 0.5019], ["Si", 0.6667, 1.0, 0.5019], ["Si", 0.8333, 0.3333, 0.5019], ["Si", 0.0, 0.6667, 0.5019], ["Si", 0.0, 0.1667, 0.5019], ["C", 0.1667, 0.6667, 0.4877], ["C", 0.3333, 0.0, 0.4877], ["C", 0.1667, 0.1667, 0.4877], ["C", 0.3333, 0.5, 0.4877], ["C", 0.5, 0.8333, 0.4877], ["C", 0.5, 0.3333, 0.4877], ["C", 0.6667, 0.6667, 0.4877], ["C", 0.8333, 0.0, 0.4877], ["C", 0.6667, 0.1667, 0.4877], ["C", 0.8333, 0.5, 0.4877], ["C", 0.0, 0.8333, 0.4877], ["C", 0.0, 0.3333, 0.4877], ["Si", 0.1667, 0.6667, 0.4454], ["Si", 0.3333, 0.0, 0.4454], ["Si", 0.1667, 0.1667, 0.4454], ["Si", 0.3333, 0.5, 0.4454], ["Si", 0.5, 0.8333, 0.4454], ["Si", 0.5, 0.3333, 0.4454], ["Si", 0.6667, 0.6667, 0.4454], ["Si", 0.8333, 0.0, 0.4454], ["Si", 0.6667, 0.1667, 0.4454], ["Si", 0.8333, 0.5, 0.4454], ["Si", 0.0, 0.8333, 0.4454], ["Si", 0.0, 0.3333, 0.4454], ["C", 1.0, 0.5, 0.4314], ["C", 0.1667, 0.8333, 0.4314], ["C", 0.0, 0.0, 0.4314], ["C", 0.1667, 0.3333, 0.4314], ["C", 0.3333, 0.6667, 0.4314], ["C", 0.3333, 0.1667, 0.4314], ["C", 0.5, 0.5, 0.4314], ["C", 0.6667, 0.8333, 0.4314], ["C", 0.5, 1.0, 0.4314], ["C", 0.6667, 0.3333, 0.4314], ["C", 0.8333, 0.6667, 0.4314], ["C", 0.8333, 0.1667, 0.4314], ["Si", 1.0, 0.5, 0.3889], ["Si", 0.1667, 0.8333, 0.3889], ["Si", 0.0, 0.0, 0.3889], ["Si", 0.1667, 0.3333, 0.3889], ["Si", 0.3333, 0.6667, 0.3889], ["Si", 0.3333, 0.1667, 0.3889], ["Si", 0.5, 0.5, 0.3889], ["Si", 0.6667, 0.8333, 0.3889], ["Si", 0.5, 1.0, 0.3889], ["Si", 0.6667, 0.3333, 0.3889], ["Si", 0.8333, 0.6667, 0.3889], ["Si", 0.8333, 0.1667, 0.3889], ["C", 0.1667, 0.6667, 0.3747], ["C", 0.3333, 0.0, 0.3747], ["C", 0.1667, 0.1667, 0.3747], ["C", 0.3333, 0.5, 0.3747], ["C", 0.5, 0.8333, 0.3747], ["C", 0.5, 0.3333, 0.3747], ["C", 0.6667, 0.6667, 0.3747], ["C", 0.8333, 0.0, 0.3747], ["C", 0.6667, 0.1667, 0.3747], ["C", 0.8333, 0.5, 0.3747], ["C", 0.0, 0.8333, 0.3747], ["C", 0.0, 0.3333, 0.3747], ["H", 0.1667, 0.6667, 0.3507], ["H", 0.3333, 0.0, 0.3507], ["H", 0.1667, 0.1667, 0.3507], ["H", 0.3333, 0.5, 0.3507], ["H", 0.5, 0.8333, 0.3507], ["H", 0.5, 0.3333, 0.3507], ["H", 0.6667, 0.6667, 0.3507], ["H", 0.8333, 0.0, 0.3507], ["H", 0.6667, 0.1667, 0.3507], ["H", 0.8333, 0.5, 0.3507], ["H", 0.0, 0.8333, 0.3507], ["H", 0.0, 0.3333, 0.3507], ["Si", 0.9979, 0.4996, 0.9989], ["Si", 0.1665, 0.8355, 0.9992], ["Si", 0.9972, 0.0005, 0.003], ["Si", 0.1643, 0.3328, 0.9984], ["Si", 0.3314, 0.6671, 0.9983], ["Si", 0.3234, 0.1626, 0.0008], ["Si", 0.4969, 0.4972, 0.9992], ["Si", 0.6648, 0.834, 0.0009], ["Si", 0.4983, 0.0048, 0.9997], ["Si", 0.6652, 0.334, 0.0011], ["Si", 0.8281, 0.6688, 0.9994], ["Si", 0.8301, 0.1653, 0.0023], ["C", 0.1645, 0.6662, 0.013], ["C", 0.3308, 0.0001, 0.0144], ["C", 0.1619, 0.1678, 0.0149], ["C", 0.3312, 0.5, 0.0129], ["C", 0.4982, 0.8349, 0.0128], ["C", 0.4957, 0.3306, 0.0139], ["C", 0.6623, 0.6666, 0.0139], ["C", 0.8299, 0.9993, 0.0156], ["C", 0.666, 0.1677, 0.0147], ["C", 0.8328, 0.5028, 0.0134], ["C", 0.9981, 0.8333, 0.0139], ["C", 0.9976, 0.3334, 0.0133], ["Si", 0.1662, 0.6664, 0.0559], ["Si", 0.3329, 0.9998, 0.0565], ["Si", 0.1661, 0.1673, 0.0569], ["Si", 0.3328, 0.4999, 0.0557], ["Si", 0.4993, 0.8331, 0.056], ["Si", 0.4989, 0.3326, 0.0563], ["Si", 0.6655, 0.6664, 0.0564], ["Si", 0.8324, 0.9996, 0.0575], ["Si", 0.6664, 0.1667, 0.0569], ["Si", 0.8338, 0.5009, 0.0562], ["Si", 0.0001, 0.833, 0.0564], ["Si", 0.9999, 0.3337, 0.0562], ["C", 0.1667, 0.5, 0.0705], ["C", 0.3333, 0.8333, 0.0705], ["C", 0.1667, 1.0, 0.0705], ["C", 0.3333, 0.3333, 0.0705], ["C", 0.5, 0.6667, 0.0705], ["C", 0.5, 0.1667, 0.0705], ["C", 0.6667, 0.5, 0.0705], ["C", 0.8333, 0.8333, 0.0705], ["C", 0.6667, 1.0, 0.0705], ["C", 0.8333, 0.3333, 0.0705], ["C", 0.0, 0.6667, 0.0705], ["C", 0.0, 0.1667, 0.0705], ["Si", 0.1667, 0.5, 0.113], ["Si", 0.3333, 0.8333, 0.113], ["Si", 0.1667, 1.0, 0.113], ["Si", 0.3333, 0.3333, 0.113], ["Si", 0.5, 0.6667, 0.113], ["Si", 0.5, 0.1667, 0.113], ["Si", 0.6667, 0.5, 0.113], ["Si", 0.8333, 0.8333, 0.113], ["Si", 0.6667, 1.0, 0.113], ["Si", 0.8333, 0.3333, 0.113], ["Si", 0.0, 0.6667, 0.113], ["Si", 0.0, 0.1667, 0.113], ["C", 0.1667, 0.6667, 0.1271], ["C", 0.3333, 0.0, 0.1271], ["C", 0.1667, 0.1667, 0.1271], ["C", 0.3333, 0.5, 0.1271], ["C", 0.5, 0.8333, 0.1271], ["C", 0.5, 0.3333, 0.1271], ["C", 0.6667, 0.6667, 0.1271], ["C", 0.8333, 0.0, 0.1271], ["C", 0.6667, 0.1667, 0.1271], ["C", 0.8333, 0.5, 0.1271], ["C", 0.0, 0.8333, 0.1271], ["C", 0.0, 0.3333, 0.1271], ["Si", 0.1667, 0.6667, 0.1695], ["Si", 0.3333, 0.0, 0.1695], ["Si", 0.1667, 0.1667, 0.1695], ["Si", 0.3333, 0.5, 0.1695], ["Si", 0.5, 0.8333, 0.1695], ["Si", 0.5, 0.3333, 0.1695], ["Si", 0.6667, 0.6667, 0.1695], ["Si", 0.8333, 0.0, 0.1695], ["Si", 0.6667, 0.1667, 0.1695], ["Si", 0.8333, 0.5, 0.1695], ["Si", 0.0, 0.8333, 0.1695], ["Si", 0.0, 0.3333, 0.1695], ["C", 1.0, 0.5, 0.1835], ["C", 0.1667, 0.8333, 0.1835], ["C", 0.0, 0.0, 0.1835], ["C", 0.1667, 0.3333, 0.1835], ["C", 0.3333, 0.6667, 0.1835], ["C", 0.3333, 0.1667, 0.1835], ["C", 0.5, 0.5, 0.1835], ["C", 0.6667, 0.8333, 0.1835], ["C", 0.5, 1.0, 0.1835], ["C", 0.6667, 0.3333, 0.1835], ["C", 0.8333, 0.6667, 0.1835], ["C", 0.8333, 0.1667, 0.1835], ["Si", 1.0, 0.5, 0.226], ["Si", 0.1667, 0.8333, 0.226], ["Si", 0.0, 0.0, 0.226], ["Si", 0.1667, 0.3333, 0.226], ["Si", 0.3333, 0.6667, 0.226], ["Si", 0.3333, 0.1667, 0.226], ["Si", 0.5, 0.5, 0.226], ["Si", 0.6667, 0.8333, 0.226], ["Si", 0.5, 1.0, 0.226], ["Si", 0.6667, 0.3333, 0.226], ["Si", 0.8333, 0.6667, 0.226], ["Si", 0.8333, 0.1667, 0.226], ["C", 0.1667, 0.6667, 0.2401], ["C", 0.3333, 0.0, 0.2401], ["C", 0.1667, 0.1667, 0.2401], ["C", 0.3333, 0.5, 0.2401], ["C", 0.5, 0.8333, 0.2401], ["C", 0.5, 0.3333, 0.2401], ["C", 0.6667, 0.6667, 0.2401], ["C", 0.8333, 0.0, 0.2401], ["C", 0.6667, 0.1667, 0.2401], ["C", 0.8333, 0.5, 0.2401], ["C", 0.0, 0.8333, 0.2401], ["C", 0.0, 0.3333, 0.2401], ["H", 0.1667, 0.6667, 0.2641], ["H", 0.3333, 0.0, 0.2641], ["H", 0.1667, 0.1667, 0.2641], ["H", 0.3333, 0.5, 0.2641], ["H", 0.5, 0.8333, 0.2641], ["H", 0.5, 0.3333, 0.2641], ["H", 0.6667, 0.6667, 0.2641], ["H", 0.8333, 0.0, 0.2641], ["H", 0.6667, 0.1667, 0.2641], ["H", 0.8333, 0.5, 0.2641], ["H", 0.0, 0.8333, 0.2641], ["H", 0.0, 0.3333, 0.2641], ["O", 0.0162, 0.4243, 0.8041], ["O", 0.6792, 0.2479, 0.8395], ["Y", 0.1843, 0.8601, 0.8736], ["Y", 0.5603, 0.2066, 0.6836], ["O", 0.4489, 0.3619, 0.7806], ["Y", 0.5244, 0.2236, 0.8007], ["O", 0.1586, 0.3324, 0.9619], ["O", 0.6628, 0.002, 0.8684], ["O", 0.7111, 0.5318, 0.8335], ["O", 0.3124, 0.0274, 0.9098], ["O", 0.549, 0.0305, 0.7175], ["Y", 0.1492, 0.0005, 0.6812], ["O", 0.5885, 0.4146, 0.7023], ["O", 0.8141, 0.1468, 0.6506], ["Y", 0.8006, 0.8876, 0.759], ["O", 0.8248, 0.1438, 0.9639], ["O", 0.6644, 0.8053, 0.6524], ["O", 0.7105, 0.9172, 0.7148], ["O", 0.8663, 0.6713, 0.6504], ["O", 0.291, 0.7617, 0.7722], ["Y", 0.701, 0.6346, 0.6774], ["Si", 0.8344, 0.0039, 0.9503], ["O", 0.4996, 0.4278, 0.9038], ["Y", 0.5133, 0.8461, 0.6778], ["Y", 0.3757, 0.8657, 0.9299], ["O", 0.3229, 0.056, 0.7771], ["O", 0.1221, 0.7415, 0.8294], ["O", 0.789, 0.5196, 0.9097], ["Si", 0.2386, 0.2059, 0.8492], ["O", 0.0135, 0.8489, 0.9022], ["Y", 0.9867, 0.6784, 0.9327], ["O", 0.2952, 0.1521, 0.9646], ["O", 0.5038, 0.5066, 0.6507], ["O", 0.5002, 0.0188, 0.9635], ["O", 0.6751, 0.3485, 0.6497], ["Y", 0.2299, 0.1941, 0.7509], ["Y", 0.2893, 0.5766, 0.7444], ["O", 0.3419, 0.1195, 0.7141], ["O", 0.8736, 0.0243, 0.9157], ["O", 0.1373, 0.3341, 0.7689], ["Y", 0.3528, 0.3586, 0.684], ["O", 0.6917, 0.8553, 0.9627], ["Y", 0.8891, 0.5341, 0.8102], ["Si", 0.1458, 0.3853, 0.8037], ["O", 0.3427, 0.174, 0.6534], ["O", 0.1476, 0.2734, 0.8299], ["Y", 0.1251, 0.6387, 0.6829], ["O", 0.5265, 0.7318, 0.8445], ["Y", 0.1316, 0.0511, 0.9255], ["Y", 0.635, 0.3857, 0.8733], ["Y", 0.9404, 0.1584, 0.8732], ["O", 0.9878, 0.3403, 0.9013], ["Y", 0.9964, 0.2608, 0.6782], ["Y", 0.4793, 0.256, 0.9351], ["Y", 0.9196, 0.3522, 0.75], ["O", 0.955, 0.705, 0.7735], ["Y", 0.5258, 0.5519, 0.817], ["O", 0.0309, 0.0061, 0.7699], ["Si", 0.7109, 0.0633, 0.7257], ["O", 0.1033, 0.4513, 0.7151], ["O", 0.3031, 0.5357, 0.8067], ["O", 0.327, 0.6731, 0.6529], ["O", 0.7332, 0.3787, 0.7759], ["O", 0.1898, 0.3435, 0.6508], ["O", 0.1718, 0.6839, 0.9093], ["O", 0.1659, 0.1906, 0.8826], ["O", 0.8215, 0.6786, 0.9629], ["O", 0.8079, 0.2211, 0.71], ["Si", 0.9502, 0.6981, 0.7364], ["O", 0.668, 0.3298, 0.9647], ["O", 0.8114, 0.7177, 0.7264], ["O", 0.1672, 0.8387, 0.9625], ["O", 0.4122, 0.303, 0.8428], ["O", 0.0044, 0.4705, 0.652], ["O", 0.3296, 0.6717, 0.9613], ["O", 0.9232, 0.5436, 0.7257], ["O", 0.4212, 0.4996, 0.7259], ["O", 0.0978, 0.8225, 0.7197], ["O", 0.534, 0.7673, 0.9058], ["O", 0.5032, 0.0119, 0.6524], ["Y", 0.1788, 0.491, 0.9296], ["Y", 0.3342, 0.9256, 0.7377], ["O", 0.3846, 0.8428, 0.8692], ["O", 0.8417, 0.129, 0.8288], ["O", 0.5385, 0.0021, 0.8142], ["Y", 0.6117, 0.4963, 0.7473], ["Si", 0.5315, 0.8304, 0.873], ["Si", 0.6796, 0.0934, 0.8358], ["O", 0.0036, 0.0167, 0.6517], ["O", 0.6186, 0.2181, 0.905], ["O", 0.5042, 0.4904, 0.9628], ["O", 0.3307, 0.7467, 0.711], ["Y", 0.1227, 0.9071, 0.7978], ["O", 0.1698, 0.8355, 0.6535], ["O", 0.9765, 0.0039, 0.9655], ["O", 0.7717, 0.0906, 0.7597], ["Y", 0.3477, 0.7637, 0.8177], ["Y", 0.6385, 0.6267, 0.9275], ["Y", 0.806, 0.3111, 0.9303], ["O", 0.1347, 0.1875, 0.7062], ["O", 0.9976, 0.4941, 0.9609], ["O", 0.6369, 0.6833, 0.7787], ["O", 0.1852, 0.0378, 0.8396]]}, "definitions": "The barrier for holes is the channel's valence edge less the insulator's, and that for electrons is the insulator's conduction edge less the channel's. By our own rule, the glass's valence edge passes over one filled level for every 20 anions, which in oxides usually puts it 0.2 to 0.7 eV under the highest, and with nitrogen can put it further. Its conduction edge passes over up to as many empty levels that are spread over fewer than ten atoms.", "run_times": ["r²SCAN and HSE06 on the channel's crystal (8 atoms): 8 s on 16 vCPUs (Intel Xeon).", "melt, quench and vibrations of the glass with PET-MAD, 6 runs (104 atoms): 2,905 to 3,006 s each on 4 vCPUs (AMD EPYC).", "r²SCAN relaxation of the glass in the DFT code, 6 runs (104 atoms): 149 to 583 s each on 16 vCPUs (AMD EPYC, Intel Xeon).", "levels of the glass in the DFT code, once with HSE06 and twice with dielectric-dependent PBE0, 6 runs (104 atoms): 224 to 432 s each on 16 vCPUs (AMD EPYC, Intel Xeon).", "melt and quench of the insulator on the channel with PET-MAD, 10 runs (271 atoms): 618 to 1,566 s each on 16 vCPUs (AMD EPYC, Intel Xeon).", "r²SCAN relaxation of the stack in the DFT code, 10 runs (367 atoms): 210 to 615 s each on 16 vCPUs (AMD EPYC, Intel Xeon)."]}